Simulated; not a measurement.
{"formula": "V3Ni5", "space_group": "Cmmm", "property": "magnetic ground state among collinear orders", "method": {"name": "r²SCAN", "program": "dft", "known_error": "On metals of V to Ni other than oxides and halides in our tests, it told rightly whether a magnet has a net moment or is an antiferromagnet in 82 of 96, made strong magnets' net moments 14% too large on average, and gave moments to 13 of 22 that have no magnetic order. Its competing phases and elements may have used any of our builds. Put on one zero, their energies agreed within 0.13 meV per atom in nine of ten, but about one magnetic run in fifty ended in another state."}, "notes": ["The moments are spins alone, and a site's is that within a sphere whose radius is about 0.4 of its atom's shortest bond.", "A label such as V2 counts that element's sites, in the structure's order.", "Plain r²SCAN's moments in the antiferromagnetic metals that we tested were about right where the measured ones are large, but 1 to 2 μB too high where those are about 2 μB or less. Plain r²SCAN also gives moments, small or large, to many metals that have no magnetic order."], "caution": "Some of these results are doubtful; see the notes after them.", "structure": {"cell": {"a": 7.218, "b": 7.266, "c": 3.46}, "sites": [["V", "2a", 0, 0, 0], ["V", "4h", 0.2553, 0, 0.5], ["Ni", "2b", 0.5, 0, 0], ["Ni", "4e", 0.25, 0.25, 0], ["Ni", "4j", 0, 0.2525, 0.5]], "relaxed_in": "r²SCAN", "starting_structure": "a calculated one from the Alexandria database"}, "values": {"magnetic_order": "antiferromagnetic", "kind_of_order_is_decided_in_this_method": true, "net_moment_μB_per_formula_unit": 0.0, "site_moments_μB": {"V2": [0.83, -0.83], "Ni3": [0.32, -0.32]}, "list_of_orders": [{"order": "the ground state's order (spins opposed in all of the Ni3–V2 pairs at 2.52 Å and none of the V2–V2 pairs at 3.52 Å)", "energy_meV_per_magnetic_atom": -16.1}, {"order": "spins opposed in all of the V2–V2 pairs at 3.52 Å (0.4 μB on V and no moment on Ni)", "energy_meV_per_magnetic_atom": -2.0}, {"order": "no moments", "energy_meV_per_magnetic_atom": 0}]}, "ground_state": {"method": "r²SCAN", "program": "dft", "energy_above_hull_meV_per_atom": 67}, "notes_on_the_results": {"notes": ["By their coarse meshes of k-points, the list's energies can be several meV off.", "Spins are opposed in all of the V2–V2 pairs at 3.46 Å and in none at 3.53 Å.", "This is the lowest state found from 15 collinear starts. The list's distances and energies, per magnetic atom, are from rougher runs with fewer k-points, on the structure relaxed from parallel spins. With the two compared states relaxed and with the full k-points, this state lies 18.7 meV per magnetic atom below the state without moments. The atoms that count as magnetic here are 2/3 of the V."]}}